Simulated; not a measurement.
{"formula": "CaBi3O6", "space_group": "R-3", "property": "lattice thermal conductivity", "of": {"temperature_K": 300}, "method": {"name": "harmonic phonons by finite displacements in r²SCAN", "program": "Our DFT code for the forces and phonopy 4.13 for the interpolation, with our own scripts for the force constants and sums", "known_error": "In our tests of r²SCAN, 11 of 136 crystals with a measured structure had an imaginary mode, and in 7 crystals whose lowest mode was at 20i to 73i cm⁻¹, VASP's lay within 9 cm⁻¹ of it."}, "notes": ["The electrons are smeared by 0.15 eV, which weakens any anomaly that comes from the Fermi surface.", "In a metal an imaginary mode can depend on the functional: in our test on a compound without moments, one of about 70i cm⁻¹ in r²SCAN was a real 75 in PBEsol.", "The k-points can move a metal's low modes far: in our tests a denser mesh raised one by half in one metal, and made a large imaginary one real in another.", "Wavevectors q are in the reciprocal axes of the conventional cell.", "The vibrations are calculated without spin–orbit coupling, which can shift them with such heavy atoms."], "caution": "Some of these results are doubtful; see the notes after them.", "structure": {"cell": {"a": 9.705, "c": 11.803}, "sites": [["Ca", "3a", 0, 0, 0], ["Ca", "3b", 0, 0, 0.5], ["Bi", "18f", 0.0282, 0.2637, 0.2153], ["O", "18f", -0.0282, 0.2011, 0.4008], ["O", "18f", 0.0395, 0.1889, 0.8619]], "relaxed_in": "r²SCAN", "starting_structure": "a calculated one from the Alexandria database"}, "values": {"conductivity_W_per_m_K": null}, "ground_state": {"method": "r²SCAN", "program": "our DFT code", "energy_above_hull_meV_per_atom": 93, "magnetic_order": "none"}, "notes_on_the_results": {"notes": ["No conductivity was calculated, since the Boltzmann equation needs every phonon to be real.", "The imaginary modes weren't calculated again with more k-points, although too few can make one where the bands are steep.", "There are imaginary modes at 3 of the 4 wavevectors that were calculated. The lowest calculated mode is 106i cm⁻¹ at q = (0, 0, 3/2). It has 85% of its kinetic energy on O and 14% on Bi. O moves furthest. So the crystal, as calculated, would distort at 0 K, unless zero-point motion prevents it. Heat can make such a structure stable, which harmonic phonons can't show.", "The remaining notes are on the crystal's structure and ground state.", "By the formula's charges, its Bi has a partly filled s shell, so in the real crystal those ions may split into two valences and open a gap. In our tests BaBiO₃, SrBiO₃ and BiO₂ were metals with one Bi site, but had gaps in lower forms with two."]}, "run_times": {"this_property": ["Our DFT code, r²SCAN single point, 96 runs: from 10 s (20 atoms, 128 k-points) to 91 s (40 atoms, 4×4×4 k-mesh) on 16 vCPUs (AMD EPYC), summing to 92 min.", "phonopy, phonon spectrum and thermal properties from given force constants (20 atoms): 2 s on 4 vCPUs (AMD EPYC).", "phonopy, phonon density of states from given force constants (20 atoms): 2 s on 4 vCPUs (AMD EPYC).", "Together these used 25 vCPU-hours."]}}